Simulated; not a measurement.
{"formula": "NbV2C", "space_group": "Cmcm", "property": "electric field gradients and quadrupole couplings", "method": {"name": "r²SCAN", "program": "dft", "known_error": "In our tests on 74 crystals, 83 quadrupole couplings of various elements lay typically 10% from the measured ones, and within 25% four times in five, though small ones can be far off."}, "notes": ["The gradients are for atoms at rest. Vzz is the tensor's principal value of largest size. A coupling is the size of eQVzz/h, for the isotope's tabulated quadrupole moment Q (Stone, IAEA, INDC(NDS)-0833, 2021)."], "caution": "Some of these results are doubtful; see the notes after them.", "values": {"sites": {"Nb": {"Vzz_1e21_V_per_m2": -5.98, "asymmetry": 0.56, "Vzz_axis": "along a", "isotope": "93Nb", "quadrupole_coupling_size_MHz": 46.3, "highest_NQR_line_MHz": 7.51}, "V": {"Vzz_1e21_V_per_m2": 1.84, "asymmetry": 0.84, "isotope": "51V", "quadrupole_coupling_size_MHz": 2.31, "highest_NQR_line_MHz": 0.458}, "C": {"Vzz_1e21_V_per_m2": 0.72, "asymmetry": 0.07}}}, "structure": {"cell": {"a": 3.088, "b": 8.873, "c": 6.915}, "sites": [["Nb", "4c", 0, 0.0431, 0.25], ["V", "8f", 0, 0.3434, 0.0568], ["C", "4c", 0, 0.7588, 0.25]], "relaxed_in": "r²SCAN", "starting_structure": "a calculated one from the Alexandria database"}, "ground_state": {"method": "r²SCAN", "program": "dft", "energy_above_hull_meV_per_atom": 27, "magnetic_order": "none"}, "notes_on_the_results": {"notes": ["By Löwdin's projections, Nb's d orbitals hold 4.32 electrons, and dxy + dx²−y² − (dxz + dyz)/2 − dz² is −0.07, with z along the axis of Vzz. These counts move charge from anions to cations, so they compare only between sites with like neighbours, and to about 0.03 electron. A positive imbalance makes Vzz more positive, but uneven p orbitals, which aren't counted, often outweigh it.", "At V and C, a coarser mesh of k-points may change the gradient by up to a quarter, or by 0.04 × 10²¹ V/m² where it is small.", "Where the asymmetry is near 1, Vzz's sign and axis say little."]}, "run_times": {"this_property": ["r²SCAN single point with electric field gradients, 2 runs (8 atoms): 9 s (2,100 k-points) and 16 s (4,200 k-points) on 16 vCPUs (AMD EPYC).", "r²SCAN single point (8 atoms, 960 k-points): 21 s on 4 vCPUs (AMD EPYC).", "Together these used 8.1 vCPU-minutes."]}}